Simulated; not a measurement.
{"formula": "Ni2SbAs", "space_group": "Pbcm", "property": "Bader charges", "method": {"name": "r²SCAN, with Bader's analysis of the density", "program": "our DFT code", "known_error": "In our tests on over 100 crystals, our DFT code's and VASP's mean charges of an element differed by 0.01 e in the median, and by about 0.3 e at most, in perchlorates, where our DFT code's match a calculation with all the electrons."}, "notes": ["Sites are numbered by element in the order of the structure's list, and are given only where an element's atoms differ by 0.05 e or more.", "A Bader charge is not an oxidation state: in a salt it's usually smaller, and in an alloy it also counts how the atoms share the space.", "Our own script averages the atoms' charges, and gives any maximum of the density on a bond between two like atoms of a non-metal or metalloid to those atoms.", "Electrons between the atoms, as in an electride, count as an atom's unless the density has a maximum there.", "The values leave out spin–orbit coupling."], "values": {"mean_charges_e": {"Ni": -0.02, "Sb": 0.24, "As": -0.2}, "charges_of_unlike_sites_e": {"Ni1": 0.04, "Ni2": -0.09}, "mean_basin_volumes_Å3": {"Ni": 11.8, "Sb": 20.8, "As": 18.0}}, "structure": {"cell": {"a": 7.504, "b": 6.556, "c": 5.076}, "sites": [["Ni", "4c", 0.1061, 0.25, 0], ["Ni", "4c", 0.6457, 0.25, 0], ["Sb", "4d", 0.3733, 0.0886, 0.25], ["As", "4d", 0.122, 0.5764, 0.25]], "relaxed_in": "r²SCAN", "starting_structure": "a calculated one from the Alexandria database"}, "ground_state": {"method": "r²SCAN", "program": "our DFT code", "energy_above_hull_meV_per_atom": 23, "magnetic_order": "none"}, "run_times": {"this_property": ["Our DFT code, r²SCAN single point with Bader charges (16 atoms, 350 k-points): 30 s on 16 vCPUs (Intel Xeon)."]}}